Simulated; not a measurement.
{"formula": "TaCoRuSn", "space_group": "F-43m", "property": "Bader charges", "method": {"name": "r²SCAN, with Bader's analysis of the density", "program": "our DFT code", "known_error": "In our tests on over 100 crystals, our DFT code's and VASP's mean charges of an element differed by 0.01 e in the median, and by about 0.3 e at most, in perchlorates, where our DFT code's match a calculation with all the electrons."}, "notes": ["A Bader charge is not an oxidation state: in a salt it's usually smaller, and in an alloy it also counts how the atoms share the space.", "Our own script averages the atoms' charges, and gives any maximum of the density on a bond between two like atoms of a non-metal or metalloid to those atoms.", "The values leave out spin–orbit coupling.", "The remaining notes are on the crystal's structure and ground state.", "r²SCAN puts the magnetic metals Cr, Fe and Co too low in energy beside many of their compounds, so one that has been made can seem unstable, most of all where that element is among its competing phases.", "In an intermetallic compound, boride, carbide or silicide of a transition metal, the gap in r²SCAN can be too wide as well as too narrow.", "r²SCAN can choose the wrong magnetic order, or give one to a crystal that really has none."], "values": {"mean_charges_e": {"Ta": 1.18, "Co": -0.21, "Ru": -1.2, "Sn": 0.22}, "mean_basin_volumes_Å3": {"Ta": 14.1, "Co": 12.7, "Ru": 18.4, "Sn": 16.6}}, "structure": {"cell": {"a": 6.274}, "sites": [["Ta", "4a", 0, 0, 0], ["Co", "4c", 0.25, 0.25, 0.25], ["Ru", "4d", 0.75, 0.75, 0.75], ["Sn", "4b", 0.5, 0.5, 0.5]], "relaxed_in": "r²SCAN", "starting_structure": "a calculated one from the Open Quantum Materials Database"}, "ground_state": {"method": "r²SCAN", "program": "our DFT code", "energy_above_hull_meV_per_atom": 22, "magnetic_order": "ferromagnetic"}, "run_times": {"this_property": ["Our DFT code, r²SCAN single point with Bader charges (4 atoms, 9×9×9 k-mesh, spin-polarised): 41 s on 4 vCPUs (Intel Xeon)."]}}